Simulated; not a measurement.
{"formula": "SrGaAlS4", "space_group": "P4/nbm", "property": "self-trapping of a carrier as a small polaron", "of": {"carrier": "electron"}, "method": {"name": "r²SCAN supercell at one k-point, searched from several distortions in PBEsol, with the carrier's self-interaction avoided by taking its energy from an orbital of the distorted, neutral cell and its forces from a run with a twentieth of it, and corrected for the cell's size", "program": "VASP 6.6.1, with our DFT code for the permittivities, and pydefect 0.10.1 for the correction", "known_error": "In 34 cases in oxides and halides, of which only three were free holes, it agreed with measurement on whether a carrier traps itself."}, "notes": ["The supercell has 56 atoms, and its images lie 11.9 Å apart. In that cell, at one mean-value k-point, away from Γ, VASP relaxed one starting distortion with PBEsol, and then with r²SCAN the lowest that stayed localised. In r²SCAN, at that k-point, the undistorted cell's lowest empty orbital is 52% on Ga, 36% on S and 11% on Sr, counting only what lies within spheres about the atoms, which would miss much of it if it is s-like. The electron's level is the energy of the lowest empty orbital of the distorted, neutral cell.", "A starting distortion around a single atom was calculated for Ga, and for no other element.", "The remaining notes are on the crystal's structure and ground state.", "The gap in r²SCAN is typically 20 to 30% too narrow, by our tests."], "structure": {"origin_choice": 2, "cell": {"a": 7.487, "c": 5.948}, "sites": [["Sr", "2a", 0.25, 0.25, 0], ["Ga", "2d", 0.75, 0.25, 0.5], ["Al", "2c", 0.75, 0.25, 0], ["S", "8m", 0.0873, 0.9127, 0.2445]], "relaxed_in": "r²SCAN", "starting_structure": "a calculated one, made by putting other elements into a structure from the Materials Project or the Crystallography Open Database and relaxing it with the learned potential PET-OMat"}, "values": {"trapping_energy_eV": 0.0}, "ground_state": {"method": "r²SCAN", "program": "our DFT code", "energy_above_hull_meV_per_atom": 21, "magnetic_order": "none"}, "notes_on_the_results": {"notes": ["A localised electron is only metastable, and costs 0.08 eV more than a free one at the conduction-band bottom. So the trapping energy is given as 0, though that cost is within this method's error. Its level lies 0.65 eV below that edge, and the distortion costs 0.73 eV.", "38% of its orbital is on one Ga, with 38% in all on four S nearby. The Ga's 4 bonds to S, of 2.30 Å, lengthen by 0.15 Å.", "These energies already include pydefect's correction for the cell's small size, mostly for the ions' polarisation beyond it. It lowers the electron's energy by 0.20 eV and deepens its level by 0.39 eV, but those parts depend on the supercell, and only the totals belong to the crystal. The correction uses a high-frequency permittivity of 4.3 to 5.0 by axis, and a static permittivity of 7.9 to 9.5 by axis."]}, "run_times": {"this_property": ["Our DFT code, r²SCAN single point (14 atoms, 36 k-points): 10 s on 4 vCPUs (AMD EPYC).", "Our DFT code, r²SCAN DFPT Γ-point phonons, permittivity and Born charges with their ground state (14 atoms, 36 k-points, further k-points of its own for the field's response): 23 s on 16 vCPUs (AMD EPYC).", "pydefect, finite-size charge corrections, 2 runs: 2 s each on 4 vCPUs (Intel Xeon)."]}}